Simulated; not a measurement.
{"formula": "Rb2SnTe3", "space_group": "P-1", "property": "orbital make-up of the electronic states", "method": {"name": "r²SCAN+rVV10, with Löwdin's projections of the states", "program": "our DFT code", "known_error": "In our tests on 61 crystals, our DFT code and VASP agreed within 0.05 eV on a centre and 1 point on a share nine times in ten, but another choice of orbitals often changes a share by 10 to 60% of itself, and typically moves a centre by 0.1 eV, or by 0.3 for an early metal's d and 0.7 for a metal's p."}, "notes": ["Our DFT code projects the states on free atoms' orbitals, made orthogonal by Löwdin's method, and our own script averages over energy, so counts and shares are approximate.", "A shell's centre is the mean energy of the middle 80% of its filled states, over all its element's atoms, and its marks are the means around their 10% and 90% points. Its count includes its share of the bonds, so a formally empty shell has one too.", "Energies are from the valence-band top, and states are counted down to −17 eV. A shell may have gaps between its marks, so its centre is a mean and needn't be a level. Weight in a distant band can pull a mark far out, and the centre too.", "The shares of the highest filled and the lowest empty state are means over any states that are degenerate with them. Those within 0.3 eV can differ, since a flatter band nearby can outweigh that state.", "The rest of the states lies in shells that aren't named, such as most elements' outer s, or in no orbital, as between the atoms. Most metals' empty p shells aren't projected on, so their neighbours' counts and shares take in part of that weight.", "These states are calculated without spin–orbit coupling, which would split Rb 4p, Sn 5p and Te 5p.", "The remaining notes are on the crystal's structure and ground state.", "The gap in r²SCAN+rVV10 is typically 20 to 30% too narrow, by our tests.", "With spin–orbit coupling a gap in r²SCAN+rVV10 is usually too narrow, so it needn't be nearer the real one than the gap without."], "caution": "The crystal's structure or ground state is in some doubt; see the notes after the results.", "values": {"filled_shells": {"Rb 4p": {"electrons_per_atom": 6.0, "centre_eV": -10.71, "lower_mark_eV": -10.9, "upper_mark_eV": -10.4}, "Sn 5s": {"electrons_per_atom": 1.3, "centre_eV": -7.53, "lower_mark_eV": -11.5, "upper_mark_eV": -5.7}, "Sn 5p": {"electrons_per_atom": 2.3, "centre_eV": null, "lower_mark_eV": null, "upper_mark_eV": -1.7}, "Te 5s": {"electrons_per_atom": 1.8, "centre_eV": -9.95, "lower_mark_eV": -11.3, "upper_mark_eV": -6.7}, "Te 5p": {"electrons_per_atom": 4.7, "centre_eV": -1.2, "lower_mark_eV": -3.6, "upper_mark_eV": -0.2}}, "shares_within_0.3_eV_of_the_valence_band_top_percent": {"Te 5p": 96, "Sn 5p": 1, "the rest": 3}, "shares_within_0.3_eV_of_the_conduction_band_bottom_percent": {"Te 5p": 58, "Sn 5s": 26, "Sn 5p": 7, "Te 5s": 1, "the rest": 8}, "shares_of_the_highest_filled_state_percent": {"Te 5p": 95, "Sn 5p": 1, "Sn 5s": 1, "the rest": 2}, "shares_of_the_lowest_empty_state_percent": {"Te 5p": 57, "Sn 5s": 27, "Sn 5p": 7, "Te 5s": 1, "the rest": 9}}, "structure": {"cell": {"a": 7.478, "b": 8.1, "c": 9.595, "alpha": 74.25, "beta": 74.85, "gamma": 67.88}, "sites": [["Rb", "2i", 0.1191, 0.2042, 0.1014], ["Rb", "2i", 0.3691, 0.5195, 0.3194], ["Sn", "2i", 0.351, 0.0615, 0.6883], ["Te", "2i", 0.1448, 0.4103, 0.7091], ["Te", "2i", 0.2675, 0.9496, 0.4616], ["Te", "2i", 0.3638, 0.7973, 0.9325]], "relaxed_in": "r²SCAN+rVV10", "starting_structure": "a calculated one from the Alexandria database"}, "ground_state": {"method": "r²SCAN+rVV10", "program": "our DFT code", "energy_above_hull_meV_per_atom": 21, "magnetic_order": "none"}, "notes_on_the_results": {"notes": ["Part of Sn 5p lies far down, among the s bands, which pull its lower mark down to −10.3 eV, and can pull its centre too, which comes out at −3.85 eV, so neither is given as a value.", "The highest energy at which Rb 4p holds most of the states is −10.55 eV, and the next band begins 0.10 eV above that.", "The remaining notes are on the crystal's structure and ground state.", "The crystal lies 21 meV per atom above another structure of this formula, one built by analogy with a form of K₂SnTe₃, in space group Cmce."]}, "run_times": {"this_property": ["Our DFT code, r²SCAN+rVV10 single point with density of states (12 atoms, 48 k-points, 384-point k-mesh for the density of states): 49 s on 16 vCPUs (AMD EPYC)."]}}